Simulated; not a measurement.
{"material": "amorphous Ge₄₀Se₆₀", "family": "selector and phase-change alloys", "design": {"base": "Se", "second": "Ge", "second_percent": 40, "third": null, "third_percent": 0, "fourth": null, "fourth_percent": 0}, "nominal_atomic_percent": {"Ge": 40.0, "Se": 60.0}, "method": "One cell of this glass, which learned potentials quenched from the melt and DFT then relaxed. One cell's values scatter about the glass's. The melts were cooled under a load, which was chosen to bring six trial glasses near their measured densities. So fast a quench leaves more disorder than a real glass has, and the composition may really crystallise or unmix. VASP then calculated the cells in r²SCAN+rVV10 at one k-point, without spin. A cell counts as relaxed if no force is over 0.15 eV/Å. A learned potential proposes how the ions follow a strain or a field, and directions in which it slides are pinned. That can leave one cell's modulus a fifth too high. The moduli are Voigt's averages, an upper bound. Neighbours are counted within 0.4 Å of the sum of their covalent radii but not across four-membered rings, and their means are over the atoms. The mean bond length averages each kind of bond's median. The formation energy is from the elements' crystals and molecules, whose runs had their own cutoff and k-meshes, with no correction. The electrons' responses are plain r²SCAN's. The spectrum is of independent electrons on a finer mesh, with the empty bands raised by HSE06's shift. Tauc's line is fitted where α is 100,000 to 400,000 per cm. The index is at 1550 nm, from that spectrum alone. The index leaves out the defects' absorption, below the Tauc gap or under 0.25 eV in r²SCAN. A nearly gapless cell's index can be a fifth from the others'.", "check_against_measurements": {"summary": "Against measurements on chalcogenide films and glasses, this method's mean error, and its root-mean-square error in a change, were: density 3% low and 4% (32 cases, and 1 with no value); Young's modulus 14% low and 20% (32 cases); index 7% high and 11% (18 cases); dielectric constant κ 4% high and 24% (8 cases, and 2 with no value); Tauc gap 22% low and 29% (27 cases). Over amorphous materials of all sorts, they were 1% high and 2% for 50 bond lengths, and 1% high and 13% for 53 coordination numbers. Between like materials the Tauc gap did no better than predicting no change. There were too few cases to judge dielectric constant κ. No formation energy or thermal conductivity was compared.", "properties": {"density": {"bar": "met", "least_change_taken_as_resolved": "10%"}, "Young's modulus": {"bar": "missed, with an error in a change of 20%, against a bar of 13% and 44% for predicting no change", "least_change_taken_as_resolved": "22%"}, "refractive index": {"bar": "missed, with an error in a change of 11%, against a bar of 3.5% and 22% for predicting no change", "least_change_taken_as_resolved": "13%"}, "mean bond length": {"bar": "missed, with an error in a change of 2.7% among films, against a bar of 2% and 22% for predicting no change", "least_change_taken_as_resolved": "4%"}, "mean coordination number": {"bar": "missed, with an error in a change of 13% (15% among films), against a bar of 10% and 69% for predicting no change", "least_change_taken_as_resolved": "17%"}}, "failed": {"Tauc gap, between like materials": "an error in a change of 29%, against a bar of 9% and 24% for predicting no change"}}, "atoms_in_the_cell": {"Ge": 40, "Se": 60}, "density_g_per_cm3": 4.531, "youngs_modulus_gpa": 25.193, "mean_coordination": 2.7, "mean_bond_length_angstrom": 2.408, "formation_energy_ev_per_atom": -0.189, "static_dielectric_constant": 14.042, "refractive_index": 2.815, "tauc_gap_ev": 1.33, "bulk_modulus_gpa": 17.387, "shear_modulus_gpa": 10.009, "electronic_dielectric_constant": 7.615, "hse06_gap_between_levels_at_gamma_ev": 1.635, "failures": [], "structure_from_the_learned_potential": {"cubic_cell_side_angstrom": 14.064, "positions_angstrom": {"Ge": [[7.811, 4.348, 1.858], [9.874, 0.074, 11.074], [6.191, 1.96, 7.471], [10.894, 10.291, 3.661], [6.432, 3.974, 9.82], [7.205, 7.261, 5.894], [7.235, 10.588, 7.83], [2.362, 7.96, 7.578], [8.573, 9.543, 13.488], [2.002, 3.055, 8.257], [7.907, 1.06, 4.457], [9.9, 3.615, 11.179], [12.671, 12.75, 3.998], [0.711, 13.315, 2.767], [1.966, 13.438, 13.383], [6.483, 10.948, 13.498], [13.658, 8.3, 1.614], [3.84, 5.42, 1.265], [4.434, 13.147, 2.601], [3.085, 10.018, 0.67], [1.405, 2.833, 12.437], [6.182, 7.71, 1.02], [2.264, 8.912, 9.827], [10.466, 7.346, 11.121], [12.99, 7.628, 4.844], [1.448, 5.911, 2.84], [2.811, 0.671, 7.441], [5.447, 7.607, 9.004], [10.176, 2.0, 0.456], [7.418, 13.49, 10.495], [0.44, 4.705, 6.216], [5.997, 12.89, 6.154], [2.233, 11.592, 7.736], [8.707, 10.743, 4.862], [10.419, 1.543, 4.284], [2.632, 2.128, 1.842], [10.288, 10.772, 10.692], [2.014, 5.047, 10.314], [9.433, 5.121, 4.418], [13.481, 9.019, 11.987]], "Se": [[2.42, 11.665, 2.87], [7.568, 12.731, 3.906], [14.015, 13.558, 0.549], [13.437, 5.064, 4.113], [5.398, 11.048, 1.59], [1.13, 13.262, 6.497], [10.623, 10.636, 13.069], [7.633, 3.016, 11.627], [1.026, 8.336, 3.561], [0.037, 10.036, 0.193], [13.65, 3.079, 7.612], [9.998, 5.209, 2.104], [10.542, 14.047, 13.407], [9.486, 11.108, 7.03], [0.032, 6.14, 0.852], [7.917, 11.036, 10.322], [6.488, 5.446, 0.169], [1.625, 1.211, 3.77], [10.87, 3.963, 13.324], [2.811, 9.865, 6.21], [8.299, 8.613, 1.608], [6.709, 9.512, 4.901], [4.394, 3.429, 2.653], [4.217, 6.534, 7.275], [7.883, 2.058, 1.2], [7.34, 4.063, 7.625], [11.495, 12.643, 10.059], [4.659, 7.339, 2.736], [2.858, 11.422, 12.669], [0.245, 6.893, 7.312], [0.81, 3.058, 0.683], [7.878, 0.318, 7.11], [4.684, 1.186, 5.744], [1.616, 7.621, 11.637], [11.976, 0.279, 5.591], [10.846, 1.905, 9.892], [3.791, 0.498, 0.479], [11.125, 12.195, 2.276], [5.593, 5.993, 10.757], [5.214, 8.788, 13.116], [10.59, 3.509, 5.679], [3.427, 3.937, 12.038], [4.563, 9.617, 9.935], [12.657, 10.665, 5.235], [13.981, 4.114, 11.216], [6.333, 13.141, 12.705], [11.435, 8.188, 2.57], [12.087, 7.107, 12.766], [11.105, 8.933, 9.464], [3.975, 12.962, 8.669], [2.659, 4.018, 6.028], [4.917, 2.144, 9.478], [10.171, 5.448, 9.705], [1.38, 0.64, 11.479], [7.66, 8.12, 8.317], [11.72, 1.843, 2.271], [9.704, 7.122, 5.603], [7.094, 4.597, 4.11], [8.284, 7.749, 11.951], [0.852, 10.78, 9.485]]}}, "structure_relaxed_by_dft": {"cubic_cell_side_angstrom": 14.096, "positions_angstrom": {"Ge": [[7.817, 4.348, 1.893], [9.86, 0.084, 11.081], [6.192, 1.906, 7.501], [10.906, 10.319, 3.656], [6.411, 3.964, 9.844], [7.285, 7.335, 5.913], [7.266, 10.707, 7.847], [2.414, 7.97, 7.589], [8.587, 9.476, 13.563], [1.951, 3.068, 8.314], [7.948, 1.068, 4.446], [9.845, 3.625, 11.203], [12.717, 12.794, 4.001], [0.723, 13.337, 2.802], [2.027, 13.435, 13.462], [6.56, 10.928, 13.616], [13.66, 8.377, 1.576], [3.738, 5.463, 1.364], [4.452, 13.187, 2.628], [3.194, 9.983, 0.686], [1.457, 2.803, 12.463], [6.182, 7.643, 1.076], [2.315, 8.898, 9.847], [10.433, 7.359, 11.115], [13.047, 7.695, 4.838], [1.406, 5.959, 2.78], [2.825, 0.679, 7.445], [5.504, 7.619, 8.975], [10.183, 2.022, 0.445], [7.38, 13.56, 10.592], [0.455, 4.726, 6.213], [5.933, 12.908, 6.063], [2.256, 11.592, 7.737], [8.74, 10.802, 4.85], [10.457, 1.583, 4.248], [2.626, 2.127, 1.874], [10.274, 10.795, 10.743], [2.032, 5.057, 10.328], [9.445, 5.181, 4.426], [13.526, 8.985, 11.939]], "Se": [[2.439, 11.709, 2.906], [7.642, 12.789, 3.826], [0.004, 13.605, 0.567], [13.479, 5.13, 4.11], [5.438, 11.056, 1.662], [1.077, 13.287, 6.61], [10.59, 10.615, 13.13], [7.587, 3.003, 11.683], [1.054, 8.394, 3.497], [0.02, 10.036, 0.076], [13.614, 3.19, 7.657], [9.998, 5.235, 2.104], [10.612, 0.04, 13.393], [9.536, 11.18, 7.024], [14.059, 6.2, 0.822], [7.908, 11.102, 10.344], [6.48, 5.4, 0.19], [1.592, 1.226, 3.797], [10.81, 4.01, 13.35], [2.814, 9.869, 6.196], [8.304, 8.576, 1.657], [6.743, 9.558, 4.88], [4.336, 3.467, 2.732], [4.28, 6.555, 7.217], [7.909, 2.019, 1.309], [7.378, 3.989, 7.674], [11.532, 12.658, 10.175], [4.692, 7.303, 2.84], [2.975, 11.45, 12.736], [0.267, 6.946, 7.277], [0.85, 3.09, 0.665], [7.843, 0.211, 7.142], [4.718, 1.215, 5.699], [1.639, 7.605, 11.668], [12.051, 0.346, 5.553], [10.807, 1.942, 9.884], [3.835, 0.538, 0.494], [11.156, 12.237, 2.276], [5.57, 5.999, 10.735], [5.185, 8.728, 13.231], [10.601, 3.563, 5.676], [3.463, 3.953, 12.062], [4.608, 9.598, 9.968], [12.686, 10.712, 5.235], [14.044, 4.035, 11.209], [6.535, 13.158, 12.93], [11.444, 8.222, 2.562], [12.149, 7.04, 12.656], [11.07, 8.964, 9.463], [4.049, 12.943, 8.593], [2.653, 3.98, 6.043], [4.878, 2.157, 9.493], [9.998, 5.468, 9.72], [1.445, 0.585, 11.548], [7.718, 8.205, 8.305], [11.755, 1.856, 2.231], [9.778, 7.174, 5.641], [7.095, 4.691, 4.128], [8.25, 7.754, 11.977], [0.901, 10.775, 9.511]]}}, "run_times": ["melt and quench on a learned NEP in LAMMPS, and an anneal on PET-MAD-S 1.6, 6 runs (100 atoms): 774 to 871 s each on 4 vCPUs (AMD EPYC, Intel Xeon).", "r²SCAN+rVV10 relaxation in VASP, 6 runs (100 atoms): 410 to 1,213 s each on 16 vCPUs (AMD EPYC, Intel Xeon).", "r²SCAN response to a field in VASP, 4 runs (100 atoms): 909 to 3,490 s each on 16 vCPUs (AMD EPYC, Intel Xeon).", "r²SCAN+rVV10 force constants in VASP, 4 runs (100 atoms): 427 to 742 s each on 16 vCPUs (AMD EPYC, Intel Xeon).", "r²SCAN+rVV10 elastic constants in VASP, 6 runs (100 atoms): 644 to 2,364 s each on 16 vCPUs (AMD EPYC, Intel Xeon).", "HSE06 levels in VASP, 4 runs (100 atoms): 181 to 262 s each on 16 vCPUs (AMD EPYC, Intel Xeon).", "r²SCAN optical spectrum in VASP, 4 runs (100 atoms): 479 to 641 s each on 16 vCPUs (AMD EPYC, Intel Xeon)."]}